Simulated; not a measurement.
{"formula": "La6PtTe5", "space_group": "C2/m", "property": "relaxed structure and formation energy", "method": {"name": "r²SCAN+rVV10", "program": "dft"}, "notes": ["A learned potential took the relaxation's first steps, and DFT finished it. No distortion of lower symmetry was looked for, except any that an order of spins or orbitals brings, so the crystal may be unstable against one.", "The values with spin–orbit coupling rest on a further run, with no atom moved. All the others leave it out.", "The hull is built from a list of measured and predicted phases of these elements, in the same method. Most of those were relaxed by a learned potential and then loosely by DFT, which in a few left the potential's cell as it was.", "In our tests the cohesive energies of 22 transition metals missed by 0.4 eV per atom on average, and a compound carries its elements' errors in proportion.", "The states at the Fermi level are averaged over about 0.1 eV.", "A label such as La1 counts that element's sites, in the structure's order.", "The formation energy is relative to double hcp La, fcc Pt and trigonal Te.", "Our list of phases has no other structure of this formula, so none was compared."], "structure": {"cell": {"a": 7.897, "b": 13.578, "c": 7.853, "beta": 109.68}, "sites": [["La", "4i", 0.2309, 0, 0.7563], ["La", "8j", 0.2303, 0.1543, 0.2316], ["Pt", "2a", 0, 0, 0], ["Te", "2d", 0, 0.5, 0.5], ["Te", "4g", 0, 0.3354, 0], ["Te", "4h", 0, 0.1788, 0.5]], "relaxed_in": "r²SCAN+rVV10", "before_relaxation": {"source": "a calculated one from the Alexandria database", "space_group": "C2/m", "cell": {"a": 7.91, "b": 13.61, "c": 7.863, "beta": 109.71}, "sites": [["La", "4i", 0.2327, 0, 0.7548], ["La", "8j", 0.2319, 0.1558, 0.2327], ["Pt", "2a", 0, 0, 0], ["Te", "2d", 0, 0.5, 0.5], ["Te", "4g", 0, 0.3356, 0], ["Te", "4h", 0, 0.1783, 0.5]]}}, "values": {"formation_energy_eV_per_atom": -1.744, "energy_above_hull_meV_per_atom": 0, "cohesive_energy_eV_per_atom": 5.41, "band_gap_eV": 0.0, "states_at_fermi_level_per_eV_per_atom": 0.47, "unenhanced_sommerfeld_coefficient_mJ_per_K2_per_mol_of_atoms": 1.11, "density_g_per_cm3": 6.98, "volume_Å3_per_atom": 33.04, "magnetic_order": "none", "formation_energy_with_spin_orbit_eV_per_atom": -1.738, "band_gap_with_spin_orbit_eV": 0.0, "states_at_fermi_level_with_spin_orbit_per_eV_per_atom": 0.5, "dimensions_of_bonding": 3, "is_polar": false, "nearest_neighbours_Å": {"La–Pt": 2.96, "La–Te": 3.22}, "neighbours": {"La1": "1 Pt at 3.06 Å and 5 Te (2 at 3.23, 2 at 3.29 and 1 at 3.38 Å)", "La2": "1 Pt at 2.96 Å and 5 Te at 3.22 to 3.33 Å", "Pt": "6 La (4 at 2.96 and 2 at 3.06 Å) [octahedron]", "Te1": "6 La (4 at 3.22 and 2 at 3.38 Å)", "Te2": "6 La (4 at 3.23 and 2 at 3.24 Å)", "Te3": "6 La (2 at 3.23, 2 at 3.29 and 2 at 3.33 Å)"}, "lowest_mixture_of_other_formulas": [{"formula": "LaTe", "space_group": "Fm-3m", "share_of_atoms": 0.833, "formation_energy_eV_per_atom": -1.842, "structure_is_from": "the Materials Project"}, {"formula": "LaPt", "space_group": "Cmcm", "share_of_atoms": 0.167, "formation_energy_eV_per_atom": -1.237, "structure_is_from": "the Materials Project"}], "energy_above_that_mixture_meV_per_atom": -2}, "notes_on_the_results": {"notes": ["Through its 5 Te, each La shares edges with 8 La, and corners with 9 La (La–Te–La 81 to 180°). That count leaves out Pt.", "The relaxed crystal is itself among the listed phases, one from Alexandria.", "No lower state came from starting with parallel or opposed spins. The first, coarse run had moments, which died in the relaxation."], "on_the_method": {"known_error": "On compounds with a large volume per atom in our tests, it missed measured formation enthalpies by 0.06 eV per atom and volumes by 1.7% on average. Its competing phases and elements may have used any of our builds. Put on one zero, their energies agreed within 0.13 meV per atom in nine of ten, but about one magnetic run in fifty ended in another state."}}, "run_times": {"relaxation_and_ground_state": ["The learned potential PET-MAD, first guess at the structure, which DFT may not use (12 atoms): 18 s on 4 vCPUs (AMD EPYC).", "r²SCAN+rVV10 single point (12 atoms, 3×3×3 k-mesh, spin-polarised): 50 s on 4 vCPUs (AMD EPYC).", "r²SCAN+rVV10 single point, 11 runs: from 6 s (12 atoms, 96 k-points, light settings) to 33 s (24 atoms, 48 k-points, spin-polarised, light settings) on 16 vCPUs, summing to 3.7 min.", "r²SCAN+rVV10 relaxation (12 atoms, 96 k-points, spin-polarised, 5 steps): 52 s on 16 vCPUs (AMD EPYC).", "r²SCAN+rVV10 single point with band energies (12 atoms, 5×5×5 k-mesh, bands at 185 k-points): 30 s on 16 vCPUs (AMD EPYC).", "r²SCAN+rVV10 single point with density of states (12 atoms, 60 k-points, 480-point k-mesh for the density of states): 25 s on 16 vCPUs (AMD EPYC).", "r²SCAN+rVV10+SOC single point with density of states (12 atoms, 60 k-points, 480-point k-mesh for the density of states): 94 s on 16 vCPUs (AMD EPYC).", "Together these used 2.0 vCPU-hours."]}}